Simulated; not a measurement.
{"formula": "MnFePd4Ga2", "space_group": "P4/mmm", "property": "electric field gradients and quadrupole couplings", "method": {"name": "r²SCAN", "program": "our DFT code", "known_error": "In our tests on 74 crystals, none a known magnet or with a U, 83 quadrupole couplings lay typically 10% from the measured ones, but small ones can be far off, and in four salts with nearly degenerate d orbitals Fe's Mössbauer splittings were mostly 1.6 to 3 times too large."}, "notes": ["The gradients are for atoms at rest. Vzz is the tensor's principal value of largest size. A coupling is the size of eQVzz/h, for the isotope's tabulated quadrupole moment Q (Stone, IAEA, INDC(NDS)-0833, 2021). A site's number counts its element's sites in the structure's order.", "The gradient at Pd is what is left of large parts that cancel. In our repeats of gradients over 0.3 × 10²¹ V/m² that passed our other checks, our DFT code's and VASP's sizes differed by over a quarter at 3 of 36 sites of Pd and 12 of 55 of Pt.", "The gradients are those of the magnetic state, whose order, uneven filling of the orbitals or slight distortion can give a site a gradient or an asymmetry that the structure's symmetry forbids. Where it makes a site's atoms differ, the largest is given. An NQR line leaves out the hyperfine field of that order, which would split it.", "The remaining notes are on the crystal's structure and ground state.", "r²SCAN puts the magnetic metals Cr, Fe and Co too low in energy beside many of their compounds, so one that has been made can seem unstable, most of all where that element is among its competing phases.", "r²SCAN can give a metal moments that are too large, or that the real one lacks, and can choose the wrong order."], "caution": "Some of these results are doubtful; see the notes after them.", "values": {"sites": {"Mn": {"Vzz_1e21_V_per_m2": -0.16, "asymmetry": 0.0, "isotope": "55Mn", "quadrupole_coupling_size_MHz": 1.26, "highest_NQR_line_MHz": 0.378}, "Fe": {"Vzz_1e21_V_per_m2": 2.07, "asymmetry": 0.0}, "Pd": {"Vzz_1e21_V_per_m2": 0.8, "asymmetry": 0.65, "isotope": "105Pd", "quadrupole_coupling_size_MHz": 12.7, "highest_NQR_line_MHz": 3.57}, "Ga1": {"Vzz_1e21_V_per_m2": 0.09, "asymmetry": 0.0, "Vzz_axis": "along c", "isotope": "69Ga", "quadrupole_coupling_size_MHz": 0.372, "highest_NQR_line_MHz": 0.186}, "Ga2": {"Vzz_1e21_V_per_m2": -0.53, "asymmetry": 0.0, "Vzz_axis": "along c (towards a neighbouring Fe)", "isotope": "69Ga", "quadrupole_coupling_size_MHz": 2.19, "highest_NQR_line_MHz": 1.09}}}, "structure": {"cell": {"a": 4.394, "c": 5.963}, "sites": [["Mn", "1a", 0, 0, 0], ["Fe", "1d", 0.5, 0.5, 0.5], ["Pd", "4i", 0, 0.5, 0.2569], ["Ga", "1b", 0, 0, 0.5], ["Ga", "1c", 0.5, 0.5, 0]], "relaxed_in": "r²SCAN", "starting_structure": "a calculated one from the Open Quantum Materials Database"}, "ground_state": {"method": "r²SCAN", "program": "our DFT code", "energy_above_hull_meV_per_atom": 59, "magnetic_order": "ferromagnetic"}, "notes_on_the_results": {"notes": ["At Ga1, a coarser mesh of k-points changes the gradient by 36%.", "By Löwdin's projections, Ga1's p orbital along the axis of Vzz holds 0.86 electrons, and the two across it 0.87 each on average; Ga2's p orbital along the axis of Vzz holds 0.89 electrons, and the two across it 0.88 each on average. These counts move charge from anions to cations, so they compare only between sites with like neighbours, and to about 0.03 electron. In our tests an imbalance of under 0.2 electron followed the gradient poorly.", "At Mn, Fe and Pd, a coarser mesh of k-points may change the gradient by up to a quarter, or by 0.04 × 10²¹ V/m² where it is small."]}, "run_times": {"this_property": ["Our DFT code, r²SCAN single point with electric field gradients, 2 runs (8 atoms, spin-polarised): 59 s (1,600 k-points) and 70 s (3,380 k-points) on 16 vCPUs (Intel Xeon).", "Our DFT code, r²SCAN single point (8 atoms, 768 k-points, spin-polarised): 3.0 min on 4 vCPUs (Intel Xeon).", "Together these used 47 vCPU-minutes."]}}